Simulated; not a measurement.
{"defect": "a vacancy of O", "passivant": "2 F", "place": "1.1 Å into the amorphous Al₂O₃ from interface 2, the N face, (000-1), of GaN under Al₂O₃", "stack": "Al₂O₃ on GaN(0001)", "series": ["the passivants of one O vacancy (at O187, a vacancy of O) in a stack of Al₂O₃ on GaN(0001), by the passivant", "2 F, at the vacancy that O187 leaves in a stack of Al₂O₃ on Al₀.₂₅Ga₀.₇₅N(0001), and in stacks of the same bonding, by the channel's share of Al"], "model": "The clean cell has 285 atoms and is 11.5 × 11.5 Å in the plane. It repeats 13 Å of GaN and 11 Å of amorphous Al₂O₃, with no vacuum. The cell is a periodic stack of 13 Å of GaN(0001), at its own r²SCAN lattice in the plane, and 11 Å of amorphous Al₂O₃, of about 3.2 g/cm³. The channel's two faces have 14 Ga–O, 12 N–Al, 3 N–H and 1 Ga–H bonds. The film has just enough oxygen to close every shell. The learned potentials NEP89 and PET-MAD melted the film and cooled it over about 110 ps, with restraints that kept the faces' chosen bonds, the layers and a small dipole, and hindered its crystallising. It was chosen from several such quenches for a clean gap and a weak field in the channel, in r²SCAN. r²SCAN made and undid 24 defects in it, to let it settle, and relaxed its atoms and its period. A real interface has many local structures, and this is only one model. The disorder of so small a cell leaves a built-in field of about 0.9 V/nm in the film, in HSE06, which shifts its levels with depth. The Al₂O₃ has partly ordered, following the crystal, with its O in five planes, so it is no true glass, though its band edges are taken as the glass's.", "method": "Plane-wave PAW DFT in our DFT code, with waves that fade out about a cutoff of 510 eV and end at 561, the one k-point (¼, ¼, ¼) and 0.01 eV of Gaussian smearing. The meta-GGA r²SCAN and the screened hybrid HSE06 each relaxed all the atoms, at a fixed lattice. The learned potential PET-MAD, which knows no charge, relaxed 110 starts of the bare defect and 60 with the passivant, and proposed their forms. Rough neutral single points, and then the relaxed states' orbitals, suggested which charges could be stable with the Fermi level between about -1.3 and 4.1 eV on HSE06's scale below. No charge past ±4 was tried, nor past ±2 in a cell that differs from the clean one only by an O atom or an added H. r²SCAN relaxed the likeliest forms, and any that were built by rule, with the charge +2, +1, 0, −1 or −2 when bare and 0 with the passivant. In each charge that the bare defect or the passivated one held, it also relaxed any new form among the lowest two that another learned potential found from those forms and 32 or more distortions. For the bare and the passivated defect that search had two rounds, whose starts and forms are counted together, repeats included. The second had more and other distortions, and handed up to twice as many forms to r²SCAN. HSE06 relaxed the lowest of them, and further starts. Each charge's lowest state was then solved again with a free spin and a search for lower electronic states. A charge counts only if it stays at the defect, and its periodic images are removed by this study's own solution of Komsa and Pasquarello's model for layered dielectrics. The single points are only of the charges that HSE06 holds. So small a cell can't show a shallow level. A layer's band edges are calculated apart, in the same functional on a k-mesh, and lined up by the potential at its inner atoms. They are the bulk material's, and lack a thin layer's confinement, though a monolayer's are those of the lone sheet. A crystal's have r²SCAN's shift from spin–orbit coupling, which nothing else has, and a glass's lie in the tails of its bands. No energy has vibrations or temperature.", "known_errors": "Against 10 measured activation energies of H₂'s reaction with dangling bonds and of the H's loss, with zero-point terms, HSE06 was 0.35 eV off on average (16% of their size). That missed our marks, but beat predicting no change between like cases. The others' mean misses were: HISS 0.36 eV (17%), r²SCAN 0.39 eV (18%). At the Si and Ge of a channel, its barriers counted from H₂ in the gas were on average 0.33 eV too low (21%), and its energies to free an H atom 0.48 eV too high (18%). Some of the measured barriers count from H₂ dissolved in the oxide, which could move that first error by 0.1 eV (6%) either way. Those are all in Si, SiGe, SiC or SiO₂, and no other material's, passivant's or step's energy was checked. r²SCAN's anharmonic X–H stretches were on average 2.6% from 12 measured ones, some of them on free surfaces. That failed our check, as it did no better between like cases than predicting no change. Against 10 measured levels of dangling bonds at Si and SiC under SiO₂, HSE06 was 0.58 eV off on average (28% of the gap). That failed our check, as it did no better between like cases than predicting no change. On Si its +1/0 levels were on average 0.31 eV too low (28%), and its 0/−1 levels 0.13 eV too high (12%). On SiC those of a C adatom over a second-layer C, which may not be the measured centre, were 2.01 eV too high (62%). On the hollow site, which was tried afterwards, its +1/0 level was 0.43 eV too low (13%), and its 0/−1 level 0.92 eV too high (28%). Against 46 measured levels of main-group defects in bulk crystals, placed in the middle of such stacks' channels, HSE06 gave a value for 43, and was 0.13 eV off on average (7% of the gap). That missed our marks, but beat predicting no change between like cases. Against 24 measured levels of transition metals placed likewise, HSE06 was 0.18 eV off on average (13% of the gap). That passed our check. Against 9 measured levels in insulators, which are less surely assigned, HSE06 gave a value for 7, and was 0.54 eV off on average (8% of the insulator's calculated gap), mostly too low. That missed our marks, but beat predicting no change between like cases. Against 36 measured valence offsets at insulators, HSE06 was 0.73 eV off on average (36% of their size), mostly too low. That missed our marks, but beat predicting no change between like cases. HSE06's isotropic hyperfine couplings were a median of 22% from 9 measured ones. That missed our marks, but beat predicting no change between like cases. This stack's HSE06 barrier for holes from GaN into amorphous Al₂O₃, at its (0001) face, is 0.65 eV (60%) under the median of 5 laboratories' measurements, which span 1.4 eV. This stack's HSE06 barrier for holes from GaN into amorphous Al₂O₃, at its (000-1) face, is 0.56 eV (28%) under one laboratory's measurement. This stack's HSE06 barrier for electrons from GaN into amorphous Al₂O₃, at its (0001) face, is 0.40 eV (18%) under one laboratory's measurement. A 4×4 k-mesh moved r²SCAN's formation energies of seven defects by up to 0.03 eV (about 1%) in a stack on Si that is 12 Å wide, and a Si vacancy's by 0.18 eV (about 5%) in one of 11 Å. The search for forms had one round unless the method says two, and it can miss a lower one, above all in a glass. After one round, a harder search put some charge over 0.1 eV lower in r²SCAN in 18 of 70 random defects, by 0.55 eV on average (19% of those formation energies) and up to 1.3. After two, a third round did so in 8 of 50 others, by 0.47 eV on average (23% of those formation energies) and up to 1.0. A state with fewer than two unpaired electrons had our DFT code's light search for lower electronic states, and its standard one lowered none of 180 such states. In 139 defects, VASP's r²SCAN levels on the same structures differed by 0.02 eV on average (0.8% of the first layer's HSE06 gap). In 73 cases drawn at random, a wider search from another seed found a passivated form over 0.1 eV lower in r²SCAN for 21, by up to 3.44 eV (74% of its binding energy). In 69 cases, VASP's r²SCAN binding energy on the same structures differed by 0.03 eV on average (0.5%).", "notes": ["The lone interstitial: In HSE06's charge −1 it brings the new bonds Al173–O243, Al192–O263, Al248–F286 and Al252–F286.", "Bare: In r²SCAN charge +2 lies 1.06 eV lower, by its relaxation alone, once the defect has moved to a site nearby, which isn't counted here.", "Bare: In HSE06's charge 0, −1 and −2 a neighbouring N has moved into the vacant site and left its own, which makes another defect. So a level between such a charge and another joins two different defects.", "Bare: In charge +2 the atoms ended in different forms in HSE06 and r²SCAN, so part of their difference is one of structure.", "Bare: No vacancy was annealed. An ionic glass can close up around an ionised one, so charge +2 may reach lower forms, which would raise its levels. In two bulk cells of amorphous IGZO, anneals gained 0.5 to 0.9 eV, though much of that may have been the glass's own ageing.", "Bare: The defect may have further levels in its own layer's wider gap, since a charge whose orbital lies in the bands of GaN can't be kept on it here.", "Bare: A level within about 1 eV of an edge of amorphous Al₂O₃ may be that of a carrier which the glass traps by itself, beside the defect.", "Bare: At a level outside the gap of GaN, one of the two charges would in time give its carrier to those bands. It stays at the defect here, since this thin cell's gap is wider or its own atoms hold it.", "With the passivant: No other charge was run, as no form had an orbital at the defect that could take one in that range. This cell can't show a shallow level.", "With the passivant: The defect may have further levels in its own layer's wider gap, since a charge whose orbital lies in the bands of GaN can't be kept on it here."], "conventions": "Edges, levels and orbitals count from each functional's own valence edge of GaN, where that layer comes nearest to the bare defect, though a lone interstitial inside that layer counts from the edge at its own place. A built-in field makes that edge vary with depth, which moves any energy that changes the charge. A binding energy is what it takes to remove the passivant, and a reaction energy is negative where passivation gives energy off. An energy at an edge or at mid-gap has the Fermi level there in GaN, and each defect in its lowest held charge. Atoms keep their numbers in the clean stack, added ones follow those, and z runs across the layers. Each near atom is at its periodic image nearest the defect, so a bond may cross the cell's edge. An IAO charge is an atom's charge in our DFT code's intrinsic atomic orbitals.", "band_edges_eV": {"HSE06": {"GaN": {"valence": 0.0, "conduction": 3.21}, "amorphous Al₂O₃": {"valence": -1.32, "conduction": 4.11}}, "HISS": {"GaN": {"valence": 0.0, "conduction": 4.06}, "amorphous Al₂O₃": {"valence": -1.59, "conduction": 4.92}}, "TASK": {"GaN": {"valence": 0.0, "conduction": 3.11}, "amorphous Al₂O₃": {"valence": -1.15, "conduction": 4.96}}, "r²SCAN": {"GaN": {"valence": 0.0, "conduction": 2.36}, "amorphous Al₂O₃": {"valence": -1.06, "conduction": 3.32}}, "G₀W₀ from HSE06, in the bulk crystal, on HSE06's scale, with no like correction to the defect's levels": {"known_error": "G₀W₀'s edges aren't shown to be better than the hybrids'. It has no vertex terms or vibrations, its gap of Si is 1.41 eV, or 26% over the 1.12 measured at room temperature, and a start from r²SCAN made seven crystals' gaps 6 to 15% narrower.", "GaN": {"valence": -0.8, "conduction": 3.11}}}, "binding_energy_eV": {"against 2 free F atoms": {"with both in charge 0": {"HSE06": 10.24, "HISS": 10.72, "r²SCAN": 10.79}, "at the valence edge": {"HSE06": 7.59, "HISS": 7.3, "r²SCAN": 9.36}, "at mid-gap": {"HSE06": 10.24, "HISS": 10.72, "r²SCAN": 10.79}, "at the conduction edge": {"HSE06": 10.24, "HISS": 10.72, "r²SCAN": 10.79}}, "against 2 separate atoms of interstitial F, as found at one place 5.2 Å into the amorphous Al₂O₃": {"at the valence edge, where HSE06 gives that the charge −1": {"HSE06": 3.6, "r²SCAN": 3.6}, "at mid-gap, where HSE06 gives that the charge −1": {"HSE06": 3.04, "r²SCAN": 2.68}}}, "reaction_energy_at_mid-gap_eV": {"exchanging atoms with F₂ molecules": {"HSE06": -8.69, "HISS": -9.43, "r²SCAN": -9.08}, "from 2 HF, giving off H₂": {"HSE06": -2.88, "HISS": -3.34, "r²SCAN": -3.45}}, "effect on the gap of GaN": {"bare, it has a deep level in the gap; with the passivant, it is neutral across the gap": ["HSE06", "HISS", "r²SCAN"]}, "lowest_held_charges_as_the_Fermi_level_rises_through_that_gap": {"bare": {"HSE06": ["+2", "+1", "0"], "HISS": ["+2", "+1", "0"], "TASK": ["+2", "+1", "0"], "r²SCAN": ["+2", "+1", "0"]}, "passivated": {"HSE06": ["0"], "HISS": ["0"], "r²SCAN": ["0"]}}, "charge_transition_levels_eV": {"bare": {"+2/+1": {"HSE06": 1.23, "HISS": 1.68, "TASK": 0.59, "r²SCAN": 0.66}, "+1/0": {"HSE06": 1.43, "HISS": 1.74, "TASK": 0.64, "r²SCAN": 0.77}, "0/−1": {"HSE06": 3.77, "HISS": 4.26, "TASK": 3.39, "r²SCAN": 3.08}, "−1/−2": {"HSE06": 4.11, "HISS": 4.61, "TASK": 3.79, "r²SCAN": 3.43}}, "passivated": "No deep level was found."}, "agreement_of_the_functionals": {"spread_of_the_binding_energy_at_mid-gap": "0.55 eV, or 5% of HSE06's binding energy", "all_give_the_reaction_with_the_elements_one_sign": true, "all_give_one_effect_on_the_gap": true}, "bare_at_mid-gap_in_HSE06": [{"charge": "0", "net_spin_moment_mu_B": 0, "atoms": [{"atom": "Al208", "bonds_angstrom": {"N11": 1.783, "O264": 1.792, "N14": 1.849, "O269": 1.871}, "bond_angles_degrees": [101.3, 103.8, 106.8, 107.6, 111.6, 124.0], "iao_charge": 1.19, "iao_charge_in_the_clean_stack": 1.27}, {"atom": "Al183", "bonds_angstrom": {"N11": 1.816, "O216": 1.839, "O270": 1.881, "N12": 1.97, "O184": 2.017}, "iao_charge": 1.19, "iao_charge_in_the_clean_stack": 1.26}, {"atom": "Al251", "bonds_angstrom": {"N11": 1.764, "O250": 1.783, "O198": 1.817, "O285": 1.839}, "bond_angles_degrees": [96.1, 103.9, 110.7, 110.8, 115.0, 118.2], "iao_charge": 1.25, "iao_charge_in_the_clean_stack": 1.26}, {"atom": "N11", "bonds_angstrom": {"Al251": 1.764, "Al208": 1.783, "Al183": 1.816}, "bond_angles_degrees": [111.9, 118.4, 128.6], "iao_charge": -1.15, "iao_charge_in_the_clean_stack": -0.87}, {"atom": "Ga25", "bonds_angstrom": {"N7": 1.969, "N40": 1.977, "N10": 1.981}, "bond_angles_degrees": [106.0, 107.5, 113.0], "iao_charge": 0.64, "iao_charge_in_the_clean_stack": 0.84}, {"atom": "Ga26", "bonds_angstrom": {"N12": 1.949, "N41": 1.954, "N8": 1.979}, "bond_angles_degrees": [106.1, 107.0, 107.3], "iao_charge": 0.65, "iao_charge_in_the_clean_stack": 0.83}, {"atom": "Ga29", "bonds_angstrom": {"N14": 1.952, "N44": 1.954, "N13": 1.976}, "bond_angles_degrees": [104.0, 106.2, 108.9], "iao_charge": 0.68, "iao_charge_in_the_clean_stack": 0.84}], "distances_across_the_defect_angstrom": {"Al208–Al183": 2.98, "Al183–Al251": 3.07, "Al208–Al251": 3.2}, "new_bonds_angstrom": {"N11–Al183": 1.82, "N11–Al208": 1.78}, "broken_bonds_angstrom": {"N11–Ga25": 4.29, "N11–Ga26": 3.18, "N11–Ga29": 3.1}, "largest_move_of_a_host_atom_angstrom": {"within 5 Å": 2.51, "beyond": 0.13}, "localised_orbitals": [{"eV": 0.68, "spin": "both", "filling": 1.0, "share_on_the_near_atoms": 0.59, "largest_shares": {"N11": 0.3, "Ga25": 0.11, "Ga26": 0.1, "Ga29": 0.09}}], "included_correction_for_periodic_images_eV": 0.0}], "passivated_in_HSE06": [{"charge": "0", "net_spin_moment_mu_B": 0, "atoms": [{"atom": "F286", "bonds_angstrom": {"Al183": 1.753, "Al251": 1.826, "Al280": 2.073}, "bond_angles_degrees": [103.3, 103.6, 153.1], "iao_charge": -0.46}, {"atom": "F287", "bonds_angstrom": {"Al208": 1.691, "Al183": 1.997}, "bond_angles_degrees": [141.7], "iao_charge": -0.5}, {"atom": "Al208", "bonds_angstrom": {"F287": 1.691, "O264": 1.748, "O269": 1.816, "N14": 1.825}, "bond_angles_degrees": [94.7, 106.2, 106.3, 107.4, 108.0, 131.4], "iao_charge": 1.31, "iao_charge_in_the_clean_stack": 1.27}, {"atom": "Al183", "bonds_angstrom": {"F286": 1.753, "O216": 1.839, "O184": 1.912, "O270": 1.924, "N12": 1.936, "F287": 1.997}, "iao_charge": 1.29, "iao_charge_in_the_clean_stack": 1.26}, {"atom": "Al251", "bonds_angstrom": {"O198": 1.819, "F286": 1.826, "O285": 1.845, "O250": 1.899, "N11": 2.037}, "iao_charge": 1.3, "iao_charge_in_the_clean_stack": 1.26}, {"atom": "Al220", "bonds_angstrom": {"O254": 1.784, "O242": 1.802, "O269": 1.821, "N5": 1.888}, "bond_angles_degrees": [93.6, 97.7, 104.6, 117.0, 118.1, 126.6], "iao_charge": 1.27, "iao_charge_in_the_clean_stack": 1.26}, {"atom": "O282", "bonds_angstrom": {"Al240": 1.774, "Al195": 1.814, "Al273": 1.868}, "bond_angles_degrees": [98.1, 114.0, 123.1], "iao_charge": -0.9, "iao_charge_in_the_clean_stack": -0.88}], "distances_across_the_defect_angstrom": {"Al183–Al251": 3.48, "Al208–Al183": 3.49, "Al208–Al251": 3.84}, "new_bonds_angstrom": {"Al183–F286": 1.75, "Al183–F287": 2.0, "Al208–F287": 1.69, "Al251–F286": 1.83, "Al280–F286": 2.07}, "broken_bonds_angstrom": {"Al220–O282": 2.54}, "largest_move_of_a_host_atom_angstrom": {"within 5 Å": 0.39, "beyond": 0.2}, "included_correction_for_periodic_images_eV": 0.0, "near_atoms_angstrom": {"F287": [0.75, 0.66, -0.19], "F286": [-1.09, -0.57, 0.12], "Al183": [-1.14, 1.18, 0.21], "Al251": [-0.22, -2.17, 0.0], "O184": [-1.23, 1.19, -1.7], "Al208": [2.31, 0.69, 0.47], "N12": [-1.01, 1.18, 2.14], "O250": [-0.15, -1.91, -1.88], "N11": [-0.1, -1.92, 2.02], "O216": [-0.48, 2.88, -0.01], "O270": [-3.0, 0.75, 0.04], "N14": [2.11, 0.47, 2.27], "Ga26": [-1.42, -0.64, 2.74], "O264": [3.13, -0.72, -0.15], "O198": [-1.98, -2.55, -0.19], "Al280": [-3.09, -1.1, 0.18], "Al236": [-0.58, 2.76, -1.77], "O237": [1.93, 0.03, -2.75], "O285": [1.28, -3.25, -0.06], "O269": [2.56, 2.46, 0.14], "Al259": [1.11, 3.49, 0.49], "N8": [-3.2, -1.12, 2.1], "Al195": [3.56, -0.42, -1.95], "O282": [3.8, 1.37, -1.71], "Al240": [2.64, 2.37, -2.59], "Al220": [4.33, 2.84, 0.29], "N5": [4.31, 2.76, 2.18], "O242": [-5.77, 1.79, -0.19], "Al273": [5.64, 1.43, -2.0], "O254": [4.91, 4.35, -0.47]}}], "higher_forms_with_the_passivant": {"charge 0": {"r²SCAN": [{"eV_higher": 0.35, "net_spin_moment_mu_B": 0, "new_bonds_angstrom": {"Al183–F287": 1.75, "Al208–F286": 1.9, "Al208–F287": 1.77, "O219–Al251": 2.07, "Al226–F286": 1.96, "Al251–F286": 1.9}}, {"eV_higher": 0.39, "net_spin_moment_mu_B": 0, "new_bonds_angstrom": {"Al183–F286": 1.75, "Al208–F286": 1.78, "Al208–F287": 1.9, "Al226–O260": 2.18, "Al226–F287": 1.93, "Al251–F287": 1.81}}, {"eV_higher": 0.54, "net_spin_moment_mu_B": 0, "new_bonds_angstrom": {"Al183–F286": 2.03, "Al183–F287": 1.75, "Al208–O216": 2.09, "Al208–F286": 1.98, "Al222–F287": 2.04, "Al251–F286": 1.86}, "broken_bonds_angstrom": {"Al220–O282": 2.57, "O237–Al240": 2.52}}]}}, "run_times": ["r²SCAN relaxation in our DFT code, 41 runs (284 to 286 atoms): 86 to 889 s each on 16 vCPUs (AMD EPYC, Intel Xeon).", "search of the defect's forms with the learned potential PET-MAD, 6 runs (284 to 286 atoms): 197 to 1,167 s each on 16 vCPUs (AMD EPYC, Intel Xeon).", "r²SCAN single point with a search for lower states in our DFT code, 8 runs (284 to 286 atoms): 141 to 503 s each on 16 vCPUs (AMD EPYC, Intel Xeon, Intel Xeon 6975P-C).", "r²SCAN rough single points on the proposed forms in our DFT code, 21 runs (284 to 286 atoms): 86 to 484 s each on 16 vCPUs (AMD EPYC, AMD EPYC 9755, Intel Xeon, Intel Xeon Platinum 8259CL).", "relaxations with a learned potential, and not DFT, 13 runs (284 to 286 atoms): 6 to 23 s each on one shared H100.", "HSE06 relaxation in our DFT code, 7 runs (284 to 286 atoms): 321 to 939 s each on 16 vCPUs (AMD EPYC, Intel Xeon).", "HSE06 single point with a search for lower states in our DFT code (285 atoms): 611 s on 32 vCPUs (AMD EPYC).", "HSE06 relaxation in our DFT code, 3 runs (284 atoms): 377 to 593 s each on 32 vCPUs (AMD EPYC, Intel Xeon).", "HSE06 single point with a search for lower states in our DFT code, 5 runs (284 atoms): 35 to 43 s each on one H200.", "HISS single point with a search for lower states in our DFT code, 5 runs (284 atoms): 50 to 66 s each on one H200.", "HISS single point with a search for lower states in our DFT code (285 atoms): 607 s on 32 vCPUs (AMD EPYC).", "TASK single point with a search for lower states in our DFT code, 6 runs (284 to 285 atoms): 132 to 412 s each on 16 vCPUs (AMD EPYC, Intel Xeon).", "r²SCAN relaxation in our DFT code, 11 runs (285 to 286 atoms): 12 to 20 s each on one H100.", "r²SCAN single point with a search for lower states in our DFT code (286 atoms): 19 s on one H100.", "HSE06 relaxation in our DFT code (286 atoms): 17 s on one H100.", "HSE06 single point with a search for lower states in our DFT code, 2 runs (286 atoms): 40 to 47 s each on one H100.", "HISS single point with a search for lower states in our DFT code (286 atoms): 55 s on one H100."]}